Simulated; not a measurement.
{"fragment": "Ni(dmap)", "formula": "NiC5H12NO", "abbreviations": {"dmap": "1-dimethylamino-2-propoxide, C5H12NO"}, "face": "NiAl(110)", "about": "Part of a network of reactions for the thermal atomic layer deposition of NiAl on itself. The slab was cut from the crystal at rev-vdW-DF2's lattice (a = 2.881 Å), and is 6.2 Å thick, with its lowest 50% of atoms held and Al and Ni outermost. In rev-vdW-DF2 it had the lowest surface energy of 8 endings of 5 low-index faces that aren't polar, each in its smallest cell, at chemical potentials midway between those of the film's equilibria with its two neighbouring solids. In rev-vdW-DF2's tests of this slab with Cl, CO and an adatom, a finer k-mesh than the energies' moved an energy of adsorption by up to 0.02 eV (1.2%), a wider cell (where the site was the same) by 0.01 eV (1.1%), and more held layers by 0.04 eV (2.9%), where the percentages are of those energies' mean size.", "method": "Plane-wave PAW DFT. rev-vdW-DF2 made the structures and vibrations, from starts that learned potentials proposed, and r²SCAN+rVV10, optB88-vdW and RPBE are single points on those structures. optB88-vdW is close kin to rev-vdW-DF2, so their agreement shows little, and RPBE has no dispersion, so it binds large fragments too weakly. A star marks what is adsorbed. Each fragment is alone in its cell on a clean face, where a film that grows is crowded and rough. Energies are electronic, with no zero-point energy unless they say so. The slab is Al32Ni32, with its lowest 32 atoms held, in a cell of 0.94 nm² by 25 Å, with a dipole correction. Its k-mesh is 2×2 shifted for structures and 3×3 for energies, which are extrapolated from a Gaussian smearing of 0.2 eV. Each energy had a search for lower electronic states. rev-vdW-DF2's also tested for a magnet, and the other methods have spin only where it found one. Free molecules and solids were relaxed in rev-vdW-DF2 too, in cells and meshes of their own, and each method has one cutoff for them and the slab. Atoms count as bonded within 1.22 times the sum of their covalent radii plus 0.1 Å, and hollows of different stacking aren't told apart. Wavenumbers are with the slab held still, so by the reduced mass the stretch of a bond to one of its atoms is too low, by up to about half where that atom is much the lighter.", "search": "The learned potential PET-MAD relaxed 112 starts, which were made by docking it at random sites. It then tried 96 changes to the lowest. Another learned potential relaxed 144 more starts. DFT relaxed 5 of the proposed structures.", "known_errors": ["Against 9 binding energies of H, O and small molecules on Ru, Rh and Ir, derived from measurements, the mean absolute error was 0.33 eV (29% of the mean size) in rev-vdW-DF2, 0.49 (43%) in r²SCAN+rVV10, 0.33 (29%) in optB88-vdW and 0.29 (25%) in RPBE. In rev-vdW-DF2, all of them were too strong. RPBE's error is mostly that of NH₃ and two alkanes, which it binds too weakly or not at all. In rev-vdW-DF2, 7 differences between them of over 0.2 eV (0.61 on average) were 25% off, and 100% had the right sign. So rev-vdW-DF2 missed our pass mark (0.2 eV and 25%, with differences under 50% off and 85% right in sign). Trends between faces are barely tested. No measured case had a halogen, a precursor or a large ligand, or was on Mo or a compound.", "In all 26 whole reactions that were checked against tabulated enthalpies (of metal halides, carbonyls and RuO₄), all four methods put the way from the gaseous precursor to the film too far uphill, by a mean 1.6 to 1.9 eV a molecule (47% to 57% of the mean size). Their spread doesn't show this error, and how it's shared among the steps is unknown.", "A random 75 early fragments were searched again, about three times as hard and from another seed. In rev-vdW-DF2 that found a state over 0.1 eV lower (3% of a mean formation energy) in 6 of them, by at most 0.8 eV. The larger ones among them had had about 50 to 65 starts on PET-MAD, where later ones have 112."], "formation_energy_eV": {"reaction": "Ni(solid) + 5 CH4(g) + H2O(g) + NH3(g) → Ni(dmap)* + 6.5 H2(g)", "rev-vdW-DF2": 3.44, "r²SCAN+rVV10": 3.96, "optB88-vdW": 3.2, "RPBE": 5.66, "range": "2.46 eV, 61% of their mean size (0.76 eV without RPBE)", "signs": "agree"}, "in_rev-vdW-DF2": {"bonded": "Ni to 2 Al and 2 Ni; O to 1 Al", "bonds_to_the_slab_Å": {"Ni1–Al(s)": [2.35, 2.58], "Ni1–Ni(s)": [2.35, 2.38], "O8–Al(s)": [1.83]}, "own_bonds_Å": {"C2–C6": 1.52, "Ni1–O8": 2.04, "C6–O8": 1.43, "C6–C9": 1.53, "Ni1–N12": 2.04, "C9–N12": 1.49, "N12–C13": 1.48, "N12–C17": 1.48}, "bader_charge_e": -0.92, "bader_charges_e": {"Ni1": -0.23, "C2": 0.02, "C6": 0.52, "O8": -1.27, "C9": 0.29, "N12": -0.93, "C13": 0.3, "C17": 0.29}, "work_function_eV": {"clean": 4.89, "with_it": 3.42}, "d_band_centre_of_the_bonded_atoms_when_clean_eV": -1.53, "largest_move_of_a_slab_atom_Å": 0.24, "poses_and_their_eV_above_it_on_the_structures_mesh": [["Ni to 2 Al and 2 Ni; O to 1 Al", 0.0], ["Ni to 2 Al and 2 Ni; O to 1 Al", 0.15], ["Ni to 2 Al and 2 Ni; O to 2 Al and 1 Ni", 0.15], ["Ni to 2 Al and 2 Ni; O to 2 Al", 0.21]], "structure_Å": "Ni1 0.00 0.00 1.52; C2 3.17 -1.56 3.81; H3 3.66 -1.10 4.69; H4 3.95 -1.83 3.08; H5 2.66 -2.48 4.13; C6 2.19 -0.60 3.17; H7 2.73 0.31 2.83; O8 1.55 -1.22 2.05; C9 1.05 -0.20 4.11; H10 0.53 -1.13 4.40; H11 1.43 0.28 5.03; N12 0.07 0.69 3.43; C13 -1.26 0.58 4.07; H14 -1.96 1.25 3.57; H15 -1.63 -0.45 3.97; H16 -1.20 0.84 5.15; C17 0.52 2.09 3.49; H18 1.49 2.20 2.99; H19 -0.20 2.73 2.98; H20 0.61 2.42 4.55; Al(s) -1.50 1.09 0.08; Al(s) 1.85 -1.27 0.24; Ni(s) 1.12 1.23 -0.18; Ni(s) -0.76 -1.44 -0.18"}, "run_times": ["a search for a fragment's poses with the learned potential PET-MAD (84 atoms): 597 s on 16 vCPUs (AMD EPYC).", "relaxations with a learned potential, and not DFT (84 atoms): 9 s on one shared H100.", "rev-vdW-DF2 relaxation of a slab, 6 runs (64 to 84 atoms): 23 to 464 s each on 16 vCPUs (AMD EPYC).", "rev-vdW-DF2 single point on a slab, with a search for lower electronic states, 3 runs (64 to 84 atoms): 12 to 445 s each on 16 vCPUs (AMD EPYC).", "r²SCAN+rVV10 single point on a slab, with a search for lower electronic states, 2 runs (64 to 84 atoms): 68 to 185 s each on 16 vCPUs (AMD EPYC).", "optB88-vdW single point on a slab, with a search for lower electronic states, 2 runs (64 to 84 atoms): 25 to 58 s each on 16 vCPUs (AMD EPYC, Intel Xeon).", "RPBE single point on a slab, with a search for lower electronic states, 2 runs (64 to 84 atoms): 17 to 49 s each on 16 vCPUs (AMD EPYC).", "rev-vdW-DF2 force constants of an adsorbate by finite differences in the DFT code, 4 runs (84 atoms): 387 to 443 s each on 16 vCPUs (AMD EPYC)."]}